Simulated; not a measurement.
{"formula": "Pu3Si2", "space_group": "P2_1/c", "property": "orbital make-up of the electronic states", "method": {"name": "r²SCAN, with Löwdin's projections of the states", "program": "our DFT code", "known_error": "In our tests on 61 crystals, our DFT code and VASP agreed within 0.05 eV on a centre and 1 point on a share nine times in ten, but another choice of orbitals often changes a share by 10 to 60% of itself, and typically moves a centre by 0.1 eV, or by 0.3 for an early metal's d and 0.7 for a metal's p."}, "notes": ["Our DFT code projects the states on free atoms' orbitals, made orthogonal by Löwdin's method, and our own script averages over energy, so counts and shares are approximate.", "A shell's centre is the mean energy of the middle 80% of its filled states, over all its element's atoms, and its marks are the means around their 10% and 90% points. Its count includes its share of the bonds, so a formally empty shell has one too.", "Energies are from the Fermi level, and states are counted down to −12 eV, or −17 for Pu 6d and Si 3p. A shell may have gaps between its marks, so its centre is a mean and needn't be a level. Weight in a distant band can pull a mark far out, and the centre too.", "In reality the 5f states of Pu are much changed by spin–orbit coupling and by correlation, which are left out, so their figures are only a rough guide.", "Densities of states are of both spins, and are converged to about 5%, except beside narrow peaks and in dips. Those at the Fermi level are averaged over about 0.1 eV, so beside a steep edge they take in its tail.", "The rest of the states lies in shells that aren't named, such as most elements' outer s, or in no orbital, as between the atoms. Most metals' empty p shells aren't projected on, so their neighbours' counts and shares take in part of that weight.", "The d shell of Pu is wide enough to take in part of the neighbours' states, so its weight in the filled states and at the Fermi level can be too high.", "The remaining notes are on the crystal's structure and ground state.", "The crystal's structure is within 0.1 Å of space group P4/mnc.", "A partly filled 5f shell has several states in r²SCAN, and a calculation can end in one that is up to 0.1 eV per atom above the lowest, with another gap and another ranking of the magnetic orders. In our tests, r²SCAN's volumes for metals with moments on plutonium ran from 6% too small to 10% too large. An order of the 5f electrons can distort a crystal far more here than it really does: in our tests it strained a cubic one by 3.5%.", "The ground state's moments on plutonium are the spins alone, without the orbital moments that spin–orbit coupling brings. The real moments on plutonium, and their order, may be quite different, and in many such metals they vanish.", "DFT can miss strong correlation in the 5f bands of plutonium, so the real states at the Fermi level may be quite different.", "r²SCAN can give a metal moments that are too large, or that the real one lacks, and can choose the wrong order."], "caution": "The crystal's structure or ground state is in some doubt; see the notes after the results.", "values": {"filled_shells": {"Pu 6d": {"electrons_per_atom": 2.3, "centre_eV": -2.25, "lower_mark_eV": -6.9, "upper_mark_eV": -0.4}, "Pu 5f": {"electrons_per_atom": 5.3, "centre_eV": -1.12, "lower_mark_eV": -1.8, "upper_mark_eV": -0.3}, "Si 3p": {"electrons_per_atom": 2.6, "centre_eV": -2.23, "lower_mark_eV": -4.8, "upper_mark_eV": -0.7}}, "states_at_the_fermi_level_per_eV_per_atom": 1.07, "mean_states_per_eV_per_atom_in_ranges_from_the_fermi_level": {"−1.5 to 0 eV": 2.23, "−0.3 to 0 eV": 1.57, "0 to 0.3 eV": 1.39, "0 to 1.5 eV": 1.28}, "shares_at_the_fermi_level_percent": {"Pu 5f": 78, "Pu 6d": 15, "Si 3p": 4, "the rest": 3}, "states_at_the_fermi_level_per_eV_per_atom_of_its_element": {"Pu 6d": 0.27, "Pu 5f": 1.4, "Si 3p": 0.11}}, "structure": {"cell": {"a": 7.543, "b": 7.534, "c": 11.178, "beta": 132.25}, "sites": [["Pu", "4e", 0.1605, 0.191, 0.4979], ["Pu", "4e", 0.2826, 0.0019, 0.2829], ["Pu", "4e", 0.3114, 0.6621, 0.5018], ["Si", "4e", 0.137, 0.1125, 0.7496], ["Si", "4e", 0.3626, 0.6136, 0.2499]], "relaxed_in": "r²SCAN", "starting_structure": "a calculated one from the Materials Project"}, "ground_state": {"method": "r²SCAN", "program": "our DFT code", "energy_above_hull_meV_per_atom": 43, "magnetic_order": "ferromagnetic"}, "notes_on_the_results": {"notes": ["Within 1.5 eV of the Fermi level the density of states, per eV and atom and averaged over about 0.1 eV, is highest (3.45) at the lower end of that range. Within 1.5 eV of the Fermi level it is lowest (0.78) at +1.45 eV.", "The remaining notes are on the crystal's structure and ground state.", "The crystal's relaxation began in space group P4/mbm with 10 atoms in the primitive cell, and didn't keep that symmetry.", "Spin–orbit coupling takes the ground state's density of states at the Fermi level from 1.07 to 1.34 per eV per atom. So large a change may come from a sharp peak, and is then unreliable."]}, "run_times": {"this_property": ["Our DFT code, r²SCAN single point with density of states, with its SCF unconverged (40 atoms, 80 k-points, 324-point k-mesh for the density of states, spin-polarised): 32 min on 16 vCPUs (AMD EPYC).", "Our DFT code, r²SCAN single point with density of states (40 atoms, 80 k-points, 324-point k-mesh for the density of states, spin-polarised): 93 min on 32 vCPUs (Intel Xeon).", "Together these used 58 vCPU-hours."]}}